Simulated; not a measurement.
{"formula": "NbNi2B2", "space_group": "I4/mmm", "property": "relaxed structure and formation energy", "method": {"name": "r²SCAN", "program": "dft", "known_error": "On magnetic metals in our tests, it missed measured formation enthalpies by 0.08 eV per atom and volumes by 2% on average. Its competing phases and elements may have used any of our builds. Put on one zero, their energies agreed within 0.13 meV per atom in nine of ten, but about one magnetic run in fifty ended in another state."}, "notes": ["A learned potential took the relaxation's first steps, and DFT finished it. No distortion of lower symmetry was looked for, except any that an order of spins or orbitals brings, so the crystal may be unstable against one.", "The hull is built from a list of measured and predicted phases of these elements, in the same method. Most of those were relaxed by a learned potential and then loosely by DFT, which in a few left the potential's cell as it was.", "In our tests the cohesive energies of 22 transition metals missed by 0.4 eV per atom on average, and a compound carries its elements' errors in proportion.", "The states at the Fermi level are averaged over about 0.1 eV.", "The formation energy is relative to bcc Nb, ferromagnetic fcc Ni and α-rhombohedral B.", "Our list of phases has no other structure of this formula, so none was compared."], "caution": "Some of these results are doubtful; see the notes after them.", "values": {"formation_energy_eV_per_atom": -0.551, "energy_above_hull_meV_per_atom": 13, "cohesive_energy_eV_per_atom": 6.18, "band_gap_eV": 0.0, "states_at_fermi_level_per_eV_per_atom": 0.42, "unenhanced_sommerfeld_coefficient_mJ_per_K2_per_mol_of_atoms": 0.99, "density_g_per_cm3": 7.98, "volume_Å3_per_atom": 9.65, "magnetic_order": "antiferromagnetic", "kind_of_order_is_decided_in_this_method": false, "net_moment_μB_per_formula_unit": 0.0, "dimensions_of_bonding": 3, "is_polar": false, "nearest_neighbours_Å": {"B–B": 1.77, "Ni–B": 2.11, "Nb–B": 2.51}, "neighbours": {"Nb": "8 B at 2.51 Å, 8 Ni at 2.74 Å and 4 Nb at 3.33 Å", "Ni": "4 B at 2.11 Å, 4 Ni at 2.35 Å and 4 Nb at 2.74 Å [NiB₄ tetrahedron, angles 104 to 112°]", "B": "1 B at 1.77 Å, 4 Ni at 2.11 Å and 4 Nb at 2.51 Å"}, "lowest_mixture_of_other_formulas": [{"formula": "NbNiB2", "space_group": "Pnma", "share_of_atoms": 0.659, "formation_energy_eV_per_atom": -0.671, "structure_is_from": "the Materials Project"}, {"formula": "Nb3Ni20B6", "space_group": "Fm-3m", "share_of_atoms": 0.341, "formation_energy_eV_per_atom": -0.358, "structure_is_from": "the Materials Project"}], "energy_above_that_mixture_meV_per_atom": 13}, "structure": {"cell": {"a": 3.326, "c": 8.725}, "sites": [["Nb", "2a", 0, 0, 0], ["Ni", "4d", 0, 0.5, 0.25], ["B", "4e", 0, 0, 0.3983]], "relaxed_in": "r²SCAN", "before_relaxation": {"source": "a calculated one from the Alexandria database", "space_group": "I4/mmm", "cell": {"a": 3.352, "c": 8.777}, "sites": [["Nb", "2a", 0, 0, 0], ["Ni", "4d", 0, 0.5, 0.25], ["B", "4e", 0, 0, 0.3988]]}}, "notes_on_the_results": {"notes": ["The relaxed crystal is itself among the listed phases, one from Alexandria.", "The magnetic order is undecided, since the lowest states are too close to rank with confidence. DFT often gives a metal weak moments that the real one lacks, so this one's may not be real."]}, "run_times": {"relaxation_and_ground_state": ["The learned potential PET-OMat, first guess at the structure, which DFT may not use (5 atoms): 7 s on 4 vCPUs (AMD EPYC).", "r²SCAN single point, 12 runs: from 6 s (5 atoms, 800 k-points, light settings) to 25 s (10 atoms, 400 k-points, spin-polarised, light settings) on 4 vCPUs, summing to 2.7 min.", "r²SCAN single point, 3 runs (10 atoms, spin-polarised): from 6 s (400 k-points, light settings) to 12 s (972 k-points) on 16 vCPUs (AMD EPYC), summing to 26 s.", "r²SCAN relaxation, 2 runs (5 atoms, 6 steps): 14 s (1,944 k-points) and 21 s (864 k-points, spin-polarised) on 4 vCPUs.", "r²SCAN relaxation (10 atoms, 972 k-points, spin-polarised, 5 steps): 21 s on 16 vCPUs (AMD EPYC).", "r²SCAN single point with band energies (10 atoms, 972 k-points, bands at 382 k-points, spin-polarised): 26 s on 16 vCPUs (AMD EPYC).", "Together these used 33 vCPU-minutes."]}}